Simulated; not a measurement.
{"formula": "Hf6GeBi2", "space_group": "P-62m", "property": "orbital make-up of the electronic states", "method": {"name": "r²SCAN, with Löwdin's projections of the states", "program": "our DFT code", "known_error": "In our tests on 61 crystals, our DFT code and VASP agreed within 0.05 eV on a centre and 1 point on a share nine times in ten, but another choice of orbitals often changes a share by 10 to 60% of itself, and typically moves a centre by 0.1 eV, or by 0.3 for an early metal's d and 0.7 for a metal's p."}, "notes": ["Our DFT code projects the states on free atoms' orbitals, made orthogonal by Löwdin's method, and our own script averages over energy, so counts and shares are approximate.", "A shell's centre is the mean energy of the middle 80% of its filled states, over all its element's atoms, and its marks are the means around their 10% and 90% points. Its count includes its share of the bonds, so a formally empty shell has one too.", "Energies are from the Fermi level, and states are counted down to −17 eV. A shell may have gaps between its marks, so its centre is a mean and needn't be a level. Weight in a distant band can pull a mark far out, and the centre too.", "Densities of states are of both spins, and are converged to about 5%, except beside narrow peaks and in dips. Those at the Fermi level are averaged over about 0.1 eV, so beside a steep edge they take in its tail.", "The rest of the states lies in shells that aren't named, such as most elements' outer s, or in no orbital, as between the atoms. Most metals' empty p shells aren't projected on, so their neighbours' counts and shares take in part of that weight.", "These states are calculated without spin–orbit coupling, which would split Bi 6p and Hf 5d."], "structure": {"cell": {"a": 7.583, "c": 3.939}, "sites": [["Hf", "3f", 0.3882, 0, 0], ["Hf", "3g", 0.7608, 0, 0.5], ["Ge", "1a", 0, 0, 0], ["Bi", "2d", "1/3", "2/3", 0.5]], "relaxed_in": "r²SCAN", "starting_structure": "a calculated one from the Open Quantum Materials Database"}, "values": {"filled_shells": {"Hf 5d": {"electrons_per_atom": 3.2, "centre_eV": -2.31, "lower_mark_eV": -6.3, "upper_mark_eV": -0.7}, "Ge 4s": {"electrons_per_atom": 1.2, "centre_eV": -10.04, "lower_mark_eV": -10.4, "upper_mark_eV": -7.5}, "Ge 4p": {"electrons_per_atom": 3.0, "centre_eV": -3.92, "lower_mark_eV": -5.8, "upper_mark_eV": -2.5}, "Bi 6s": {"electrons_per_atom": 1.5, "centre_eV": -12.54, "lower_mark_eV": -13.1, "upper_mark_eV": -10.3}, "Bi 6p": {"electrons_per_atom": 3.6, "centre_eV": -4.31, "lower_mark_eV": -6.1, "upper_mark_eV": -2.4}}, "states_at_the_fermi_level_per_eV_per_atom": 0.37, "mean_states_per_eV_per_atom_in_ranges_from_the_fermi_level": {"−1.5 to 0 eV": 0.54, "−0.3 to 0 eV": 0.27, "0 to 0.3 eV": 0.71, "0 to 1.5 eV": 0.74}, "shares_at_the_fermi_level_percent": {"Hf 5d": 84, "Bi 6p": 3, "Ge 4p": 3, "the rest": 9}, "states_at_the_fermi_level_per_eV_per_atom_of_its_element": {"Hf 5d": 0.47, "Ge 4s": 0.01, "Ge 4p": 0.099, "Bi 6s": 0.006, "Bi 6p": 0.055}}, "ground_state": {"method": "r²SCAN", "program": "our DFT code", "energy_above_hull_meV_per_atom": 18, "magnetic_order": "none"}, "notes_on_the_results": {"notes": ["Within 1.5 eV of the Fermi level the density of states, per eV and atom and averaged over about 0.1 eV, is highest (1.64) at the lower end of that range. Within 1.5 eV of the Fermi level it is lowest (0.21) at −0.35 eV."]}, "run_times": {"this_property": ["Our DFT code, r²SCAN single point with density of states (9 atoms, 324 k-points, 1,700-point k-mesh for the density of states): 23 s on 16 vCPUs (AMD EPYC)."]}}